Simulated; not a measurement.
{"formula": "MgNi(TeO3)2", "space_group": "C2/c", "property": "effective masses", "method": {"name": "r²SCAN+U without spin–orbit coupling or phonons, as the bare bands' conductivity masses, averaged over each edge's carriers at 300 K", "program": "The DFT code and BoltzTraP2 26.3.1", "known_error": "We have no test on magnets, whose masses depend strongly on the functional and the U."}, "notes": ["A carrier's mass is the harmonic mean over directions.", "The distance to the next band is the least at one k-point, among the states within 0.1 eV of the edge.", "The masses are averaged over magnetic domains.", "Spin–orbit coupling on its heavy atoms can change the masses markedly.", "The moments are held in their order, which a real crystal may have lost at 300 K. Another order, even of nearly the same energy, can halve or double a heavy mass.", "These masses can depend strongly on the U, and with the same U two codes differed by a quarter in one of our tests. Real carriers in such a crystal may hop as small polarons, which are left out.", "The remaining notes are on the crystal's structure and ground state.", "In our tests on oxides of divalent Mn or Ni, the gap in r²SCAN with a U was mostly too narrow, by up to 1.8 eV.", "r²SCAN+U can choose the wrong magnetic order, or give one to a crystal that really has none."], "values": {"electron_mass_mₑ": 2.6, "electron_masses_by_direction_mₑ": {"at 10° from [101]": 2.0, "at 25° from [10−1]": 2.4, "along b": 4.2}, "electron_density_of_states_mass_mₑ": 3.8, "effective_density_of_conduction_states_at_300_K_per_cm3": 1.9e+20, "distance_to_the_next_conduction_band_of_its_spin_eV": 0.01, "hole_mass_mₑ": 2.7, "hole_masses_by_direction_mₑ": {"at 10° from the normal to the bc plane": 2.0, "along b": 2.4, "at 10° from c": 5.5}, "hole_density_of_states_mass_mₑ": 2.9, "effective_density_of_valence_states_at_300_K_per_cm3": 1.3e+20, "distance_to_the_next_valence_band_of_its_spin_eV": 0.12}, "structure": {"cell": {"a": 9.406, "b": 10.606, "c": 4.995, "beta": 94.17}, "sites": [["Mg", "4e", 0, 0.2295, 0.25], ["Ni", "4e", 0, 0.9235, 0.25], ["Te", "8f", 0.1908, 0.3763, 0.709], ["O", "8f", 0.1066, 0.3539, 0.0324], ["O", "8f", 0.1208, 0.0817, 0.1152], ["O", "8f", 0.1392, 0.2035, 0.5883]], "relaxed_in": "r²SCAN+U (U = 2.4 eV on Ni)", "starting_structure": "a calculated one from the Alexandria database"}, "ground_state": {"method": "r²SCAN+U", "program": "dft", "energy_above_hull_meV_per_atom": 138, "magnetic_order": "antiferromagnetic"}, "notes_on_the_results": {"notes": ["The magnetic cell is twice as large as the crystal's primitive cell. That folds the bands, so the next band can be the same one, brought from another wavevector."]}, "run_times": {"this_property": ["r²SCAN+U single point with band energies, 8 runs (40 atoms, 90 k-points, spin-polarised): from 43 s (bands at 1 k-point) to 4.3 min (bands at 160 k-points) on 16 vCPUs (AMD EPYC), summing to 21 min.", "BoltzTraP2, band interpolation and Boltzmann transport (40 atoms, 16 bands, 574 irreducible k-points): 9 s on 4 vCPUs (AMD EPYC).", "Together these used 5.7 vCPU-hours."]}}